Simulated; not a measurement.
{"formula": "Mn3Rh13", "space_group": "Amm2", "property": "Bader charges", "method": {"name": "r²SCAN, with Bader's analysis of the density", "program": "our DFT code", "known_error": "In our tests on over 100 crystals, our DFT code's and VASP's mean charges of an element differed by 0.01 e in the median, and by about 0.3 e at most, in perchlorates, where our DFT code's match a calculation with all the electrons."}, "notes": ["Sites are numbered by element in the order of the structure's list, and are given only where an element's atoms differ by 0.05 e or more.", "A Bader charge is not an oxidation state: in a salt it's usually smaller, and in an alloy it also counts how the atoms share the space.", "Our own script averages the atoms' charges, and gives any maximum of the density on a bond between two like atoms of a non-metal or metalloid to those atoms.", "Electrons between the atoms, as in an electride, count as an atom's unless the density has a maximum there.", "The remaining notes are on the crystal's structure and ground state.", "r²SCAN can give a metal moments that are too large, or that the real one lacks, and can choose the wrong order."], "values": {"mean_charges_e": {"Mn": 0.84, "Rh": -0.19}, "charges_of_unlike_sites_e": {"Rh1": -0.16, "Rh2": -0.16, "Rh3": -0.14, "Rh4": -0.06, "Rh5": -0.32, "Rh6": -0.17, "Rh7": -0.24}, "mean_basin_volumes_Å3": {"Mn": 10.2, "Rh": 14.5}}, "structure": {"cell": {"a": 7.634, "b": 7.553, "c": 7.619}, "sites": [["Mn", "2a", 0, 0, 0], ["Mn", "4c", 0.2516, 0, 0.2551], ["Rh", "2a", 0, 0, 0.5066], ["Rh", "2b", 0.5, 0, 0.0015], ["Rh", "2b", 0.5, 0, 0.5035], ["Rh", "4c", 0.2497, 0, 0.7535], ["Rh", "4d", 0, 0.2484, 0.2525], ["Rh", "4e", 0.5, 0.2502, 0.2541], ["Rh", "8f", 0.2505, 0.2498, 0.0036]], "relaxed_in": "r²SCAN", "starting_structure": "a calculated one from the Alexandria database"}, "ground_state": {"method": "r²SCAN", "program": "our DFT code", "energy_above_hull_meV_per_atom": 22, "magnetic_order": "antiferromagnetic"}, "run_times": {"this_property": ["Our DFT code, r²SCAN single point with Bader charges (32 atoms, 256 k-points, spin-polarised): 4.9 min on 16 vCPUs (AMD EPYC)."]}}